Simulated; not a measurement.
{"series": "La on Ga in InGaZnO₄", "what_changes": "the dopant's concentration, and with it the shape of its ordered array", "about": "These values are gathered from the members' own records, and the series may have further members that aren't given here. A pair of members is compared in the methods that have both. The methods disagree on it if two put it in opposite orders, each by more than any stated margin, and it's otherwise too close to tell if one is within that margin. Signs are counted likewise. A percentage is null where the mean size is within the margin. Agreement between methods doesn't show that they're right.", "quantities": [{"quantity": "free electrons for each dopant, with holes negative", "methods_and_checks": ["Plane-wave PAW calculations in VASP 6.6.1 (our patched build) of ordered supercells with the undoped lattice, on r²SCAN's structures (with rVV10 in a layered host), with no spin–orbit coupling. Our own script unfolds their bands onto the host's."], "members": [{"member": "6.25% of the Ga sites (7.7×10²⁰ cm⁻³)", "r²SCAN": 0.0, "TASK": 0.0, "LAK": 0.0}, {"member": "11.1% of the Ga sites (1.4×10²¹ cm⁻³)", "HSE06": 0.0, "r²SCAN": 0.0, "TASK": 0.0, "LAK": 0.0}], "agreement": {"margin": 0.15, "all methods": {"on_each_member's_sign": {"agree": 0, "disagree": 0, "too_close_to_tell": 2}, "on_each_pair's_order": {"agree": 0, "disagree": 0, "too_close_to_tell": 1}}, "TASK against r²SCAN": {"on_each_member's_sign": {"agree": 0, "disagree": 0, "too_close_to_tell": 2}, "on_each_pair's_order": {"agree": 0, "disagree": 0, "too_close_to_tell": 1}, "mean_difference": 0.0, "mean_absolute_difference_as_percent_of_the_mean_size": null, "mean_absolute_difference_in_changes_between_members_as_percent_of_their_mean_size": null}, "LAK against r²SCAN": {"on_each_member's_sign": {"agree": 0, "disagree": 0, "too_close_to_tell": 2}, "on_each_pair's_order": {"agree": 0, "disagree": 0, "too_close_to_tell": 1}, "mean_difference": 0.0, "mean_absolute_difference_as_percent_of_the_mean_size": null, "mean_absolute_difference_in_changes_between_members_as_percent_of_their_mean_size": null}}}, {"quantity": "the gap between the cell's own filled and empty bands, at the undoped lattice, in eV", "methods_and_checks": ["Plane-wave PAW calculations in VASP 6.6.1 (our patched build) of ordered supercells with the undoped lattice, on r²SCAN's structures (with rVV10 in a layered host), with no spin–orbit coupling. Our own script unfolds their bands onto the host's. It's over the k-points that were run, and counts the dopant's own bands. It's negative where they overlap, and isn't given where the carriers are clearly free or a band is partly filled. "], "members": [{"member": "6.25% of the Ga sites (7.7×10²⁰ cm⁻³)", "r²SCAN": 1.826, "TASK": 2.746, "LAK": 2.06}, {"member": "11.1% of the Ga sites (1.4×10²¹ cm⁻³)", "HSE06": 3.101, "r²SCAN": 1.876, "TASK": 2.795, "LAK": 2.113}], "agreement": {"margin": 0.01, "all methods": {"on_each_member's_sign": {"agree": 2, "disagree": 0}, "on_each_pair's_order": {"agree": 1, "disagree": 0}}, "TASK against r²SCAN": {"on_each_member's_sign": {"agree": 2, "disagree": 0}, "on_each_pair's_order": {"agree": 1, "disagree": 0}, "mean_difference": 0.919, "mean_absolute_difference_as_percent_of_the_mean_size": 49.7, "mean_absolute_difference_in_changes_between_members_as_percent_of_their_mean_size": 2.0}, "LAK against r²SCAN": {"on_each_member's_sign": {"agree": 2, "disagree": 0}, "on_each_pair's_order": {"agree": 1, "disagree": 0}, "mean_difference": 0.236, "mean_absolute_difference_as_percent_of_the_mean_size": 12.7, "mean_absolute_difference_in_changes_between_members_as_percent_of_their_mean_size": 6.0}}}, {"quantity": "the change in the gap between the host's band edges, at the undoped lattice, in eV", "methods_and_checks": ["Plane-wave PAW calculations in VASP 6.6.1 (our patched build) of ordered supercells with the undoped lattice, on r²SCAN's structures (with rVV10 in a layered host), with no spin–orbit coupling. Our own script unfolds their bands onto the host's. None of these functionals has the carriers' dynamical screening, which narrows a real doped crystal's gap, and only the hybrid has part of their exchange. The gap's narrowing by carriers missed our check: for Si in β-Ga₂O₃ and Zn in GaAs, HSE06 gave only about 12% of that inferred from measurements, and the meta-GGAs about 5%. For 11 isovalent dopants in tetrahedral hosts and In₂O₃, HSE06's change of gap, with the lattice free, always had the measured sign, and a median error of 0.02 eV, or 18% (15 to 34% in the meta-GGAs). It missed our check on the differences between one host's dopants. The array's shape matters. For 147 dopants in two shapes of cell, scaled to one concentration, r²SCAN's change of gap differed by a median of 0.012 eV (28% of it), and for one in ten by over 0.04 eV, or more than its own size. The edges are the host's own, at 0.33 of the way from Γ to Z and at Γ, and each is the mean of any states that the dopant splits, at one k-point of the cell. Its own states, a split-off one or another valley may lie further into the gap."], "members": [{"member": "6.25% of the Ga sites (7.7×10²⁰ cm⁻³)", "r²SCAN": 0.081, "TASK": 0.074, "LAK": 0.083}, {"member": "11.1% of the Ga sites (1.4×10²¹ cm⁻³)", "HSE06": 0.11, "r²SCAN": 0.13, "TASK": 0.126, "LAK": 0.134}], "agreement": {"margin": 0.01, "all methods": {"on_each_member's_sign": {"agree": 2, "disagree": 0}, "on_each_pair's_order": {"agree": 1, "disagree": 0}}, "TASK against r²SCAN": {"on_each_member's_sign": {"agree": 2, "disagree": 0}, "on_each_pair's_order": {"agree": 1, "disagree": 0}, "mean_difference": -0.0055, "mean_absolute_difference_as_percent_of_the_mean_size": 5.2, "mean_absolute_difference_in_changes_between_members_as_percent_of_their_mean_size": 6.1}, "LAK against r²SCAN": {"on_each_member's_sign": {"agree": 2, "disagree": 0}, "on_each_pair's_order": {"agree": 1, "disagree": 0}, "mean_difference": 0.003, "mean_absolute_difference_as_percent_of_the_mean_size": 2.8, "mean_absolute_difference_in_changes_between_members_as_percent_of_their_mean_size": 4.1}}}, {"quantity": "the change in the gap once the lattice is free, in eV", "methods_and_checks": ["Plane-wave PAW calculations in VASP 6.6.1 (our patched build) of ordered supercells with the undoped lattice, on r²SCAN's structures (with rVV10 in a layered host), with no spin–orbit coupling. Our own script unfolds their bands onto the host's. None of these functionals has the carriers' dynamical screening, which narrows a real doped crystal's gap, and only the hybrid has part of their exchange. The gap's narrowing by carriers missed our check: for Si in β-Ga₂O₃ and Zn in GaAs, HSE06 gave only about 12% of that inferred from measurements, and the meta-GGAs about 5%. For 11 isovalent dopants in tetrahedral hosts and In₂O₃, HSE06's change of gap, with the lattice free, always had the measured sign, and a median error of 0.02 eV, or 18% (15 to 34% in the meta-GGAs). It missed our check on the differences between one host's dopants. The array's shape matters. For 147 dopants in two shapes of cell, scaled to one concentration, r²SCAN's change of gap differed by a median of 0.012 eV (28% of it), and for one in ten by over 0.04 eV, or more than its own size. The edges are the host's own, at 0.33 of the way from Γ to Z and at Γ, and each is the mean of any states that the dopant splits, at one k-point of the cell. Its own states, a split-off one or another valley may lie further into the gap. To that is added the undoped host's change of gap, in r²SCAN, under the strain that would free the doped cell."], "members": [{"member": "6.25% of the Ga sites (7.7×10²⁰ cm⁻³)", "r²SCAN": 0.023, "TASK": 0.016, "LAK": 0.025}, {"member": "11.1% of the Ga sites (1.4×10²¹ cm⁻³)", "HSE06": 0.009, "r²SCAN": 0.028, "TASK": 0.025, "LAK": 0.032}], "agreement": {"margin": 0.01, "all methods": {"on_each_member's_sign": {"agree": 1, "disagree": 0, "too_close_to_tell": 1}, "on_each_pair's_order": {"agree": 0, "disagree": 0, "too_close_to_tell": 1}}, "TASK against r²SCAN": {"on_each_member's_sign": {"agree": 2, "disagree": 0}, "on_each_pair's_order": {"agree": 0, "disagree": 0, "too_close_to_tell": 1}, "mean_difference": -0.005, "mean_absolute_difference_as_percent_of_the_mean_size": 19.6, "mean_absolute_difference_in_changes_between_members_as_percent_of_their_mean_size": null}, "LAK against r²SCAN": {"on_each_member's_sign": {"agree": 2, "disagree": 0}, "on_each_pair's_order": {"agree": 0, "disagree": 0, "too_close_to_tell": 1}, "mean_difference": 0.003, "mean_absolute_difference_as_percent_of_the_mean_size": 11.8, "mean_absolute_difference_in_changes_between_members_as_percent_of_their_mean_size": null}}}, {"quantity": "the lattice's mean linear strain over the dopants' density, in Å³", "methods_and_checks": ["r²SCAN in VASP 6.6.1 (our patched build): the stress of an ordered supercell, relaxed at the undoped lattice, over the host's stiffness. Against measured lattices, for 17 dopants in Si, Ge, diamond, GaAs, GaSb and two oxides, the median error in the strain over the dopants' density was 0.25 Å³, or 9%, with every sign right, which passed our check. In those oxides, Nb's in SrTiO₃ was 1% too large, and Sn's in In₂O₃ 37% too small. It has no layered host."], "members": [{"member": "6.25% of the Ga sites (7.7×10²⁰ cm⁻³)", "r²SCAN": 6.46}, {"member": "11.1% of the Ga sites (1.4×10²¹ cm⁻³)", "r²SCAN": 6.58}]}]}